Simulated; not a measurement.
{"formula": "ScFe4Ru", "space_group": "F-43m", "property": "relaxed structure and formation energy", "method": {"name": "r²SCAN", "program": "dft", "known_error": "On magnetic metals in our tests, it missed measured formation enthalpies by 0.08 eV per atom and volumes by 2% on average. Its competing phases and elements may have used any of our builds. Put on one zero, their energies agreed within 0.13 meV per atom in nine of ten, but about one magnetic run in fifty ended in another state."}, "notes": ["A learned potential took the relaxation's first steps, and DFT finished it. No distortion of lower symmetry was looked for, except any that an order of spins or orbitals brings, so the crystal may be unstable against one.", "The hull is built from a list of measured and predicted phases of these elements, in the same method. Most of those were relaxed by a learned potential and then loosely by DFT, which in a few left the potential's cell as it was.", "In our tests the cohesive energies of 22 transition metals missed by 0.4 eV per atom on average, and a compound carries its elements' errors in proportion.", "The states at the Fermi level are averaged over about 0.1 eV.", "The formation energy is relative to hcp Sc (ferromagnetic in r²SCAN, unlike the real metal; the moments lower that metal by about 40 meV per Sc atom), ferromagnetic bcc Fe and hcp Ru.", "Our list of phases has no other structure of this formula, so none was compared.", "r²SCAN puts the magnetic metals Cr, Fe and Co too low in energy beside many of their compounds, so one that has been made can seem unstable, most of all where that element is among its competing phases. In our tests, the formation energies of CoSb, Co₂P, Zr₂Co, HfCo₂, FeGe, FeSi and Cr₃Si lay about 0.1 to 0.2 eV per atom above measured ones, but those of Pt's alloys with Cr or Fe (CrPt₃, FePt, FePt₃ and Fe₃Pt) lay about as far below.", "The calculation leaves out spin–orbit coupling, which is strong on Ru, and can change or remove the moments, and with them the order and any gap.", "r²SCAN can give a metal moments that are too large, or that the real one lacks, and can choose the wrong order."], "values": {"formation_energy_eV_per_atom": -0.098, "energy_above_hull_meV_per_atom": 88, "cohesive_energy_eV_per_atom": 4.93, "band_gap_eV": 0.0, "states_at_fermi_level_per_eV_per_atom": 0.22, "unenhanced_sommerfeld_coefficient_mJ_per_K2_per_mol_of_atoms": 0.51, "density_g_per_cm3": 7.5, "volume_Å3_per_atom": 13.63, "magnetic_order": "ferromagnetic", "kind_of_order_is_decided_in_this_method": true, "net_moment_μB_per_formula_unit": 11.22, "dimensions_of_bonding": 3, "is_polar": false, "nearest_neighbours_Å": {"Fe–Fe": 2.43, "Fe–Ru": 2.86, "Sc–Fe": 2.86}, "neighbours": {"Sc": "12 Fe at 2.86 Å and 4 Ru at 2.98 Å", "Fe": "6 Fe (3 at 2.43 and 3 at 2.44 Å), 3 Sc at 2.86 Å and 3 Ru at 2.86 Å [icosahedron]", "Ru": "12 Fe at 2.86 Å and 4 Sc at 2.98 Å"}, "lowest_mixture_of_other_formulas": [{"formula": "Fe", "share_of_atoms": 0.667}, {"formula": "ScRu", "space_group": "Pm-3m", "share_of_atoms": 0.333, "formation_energy_eV_per_atom": -0.559, "structure_is_from": "the Materials Project"}], "energy_above_that_mixture_meV_per_atom": 88}, "structure": {"cell": {"a": 6.89}, "sites": [["Sc", "4a", 0, 0, 0], ["Fe", "16e", 0.6251, 0.6251, 0.6251], ["Ru", "4c", 0.25, 0.25, 0.25]], "relaxed_in": "r²SCAN", "before_relaxation": {"source": "a calculated one from the Alexandria database", "space_group": "F-43m", "cell": {"a": 6.853}, "sites": [["Sc", "4a", 0, 0, 0], ["Fe", "16e", 0.6246, 0.6246, 0.6246], ["Ru", "4c", 0.25, 0.25, 0.25]]}}, "notes_on_the_results": {"notes": ["Its electrons could fill whole bands, but these overlap the next by at least 1.41 eV."]}, "run_times": {"relaxation_and_ground_state": ["The learned potential PET-OMat, first guess at the structure, which DFT may not use (6 atoms): 8 s on 4 vCPUs (Intel Xeon).", "r²SCAN single point, 2 runs (6 atoms, spin-polarised): 9 s (5×5×5 k-mesh) and 25 s (8×8×8 k-mesh, light settings) on 4 vCPUs (Intel Xeon).", "r²SCAN relaxation (6 atoms, 8×8×8 k-mesh, spin-polarised, 5 steps): 21 s on 4 vCPUs (Intel Xeon).", "r²SCAN relaxation, 3 runs (12 atoms, 256 k-points, spin-polarised): from 27 s (6 steps) to 45 s (7 steps) on 16 vCPUs (Intel Xeon), summing to 1.8 min.", "r²SCAN single point, 10 runs: from 7 s (6 atoms, 8×8×8 k-mesh, light settings) to 44 s (12 atoms, 256 k-points, spin-polarised, light settings) on 4 vCPUs (Intel Xeon), summing to 3.7 min.", "r²SCAN single point, 4 runs (12 atoms, spin-polarised): from 13 s (500 k-points) to 19 s (256 k-points, light settings) on 16 vCPUs, summing to 65 s.", "r²SCAN single point with band energies (6 atoms, 10×10×10 k-mesh, bands at 108 k-points, spin-polarised): 29 s on 4 vCPUs (Intel Xeon).", "Together these used 67 vCPU-minutes."]}}